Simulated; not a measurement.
{"formula": "RuP4", "space_group": "P2_1/c", "property": "surface energy and band edges", "of": {"face": "(0 1 0)", "termination": "P, with P at 0.20 Å and Ru at 0.90 Å beneath it as cut"}, "method": {"name": "r²SCAN on a slab, with HSE06 for the band edges that are marked so", "program": "dft", "known_error": "In our tests on ten faces, ionisation energies were on average 0.4 eV off in HSE06 and 0.8 in r²SCAN, and up to 1.1 and 1.7 too low (MgO), and seven faces' affinities 0.3 and 0.4 eV off on average, and up to 0.9 and 1.2; the surface energy is untested."}, "notes": ["The band edges are the crystal's own, and leave out the face's states in the gap.", "The cut breaks 12.1 Ru–P (2.38 to 2.43 Å) and 6.1 P–P (2.19 Å) bonds per nm², for the two new faces together.", "The slab is bare and stoichiometric. A learned potential (PET-OMat) chose its cut and starting positions, from which r²SCAN relaxed it, with its middle held. A reconstruction may have been missed."], "caution": "Some of these results are doubtful; see the notes after them.", "structure": {"cell": {"a": 4.703, "b": 4.691, "c": 7.122, "beta": 99.49}, "sites": [["Ru", "2a", 0, 0, 0], ["P", "4e", 0.2151, 0.1911, 0.7485], ["P", "4e", 0.3797, 0.6493, 0.0888]], "relaxed_in": "r²SCAN", "starting_structure": "a calculated one from the Materials Project", "slab": {"atoms": 50, "thickness_A": 23.5, "surface_cell": {"a": 4.7, "b": 7.12, "gamma": 99.5}}}, "values": {"surface_energy_J_per_m2": 1.53, "ionisation_energy_eV": 5.44, "electron_affinity_eV": 4.48, "ionisation_energy_hse06_eV": 5.65, "electron_affinity_hse06_eV": 4.16, "gap_at_face_eV": 0.55, "empty_surface_states_below_conduction_bottom_eV": 0.41, "tensile_surface_stress_averaged_over_directions_N_per_m": 1.3, "outer_atoms_move_out_from_slab_middle_A": {"P": -0.05}}, "ground_state": {"method": "r²SCAN", "program": "dft", "energy_above_hull_meV_per_atom": 17, "magnetic_order": "none"}, "notes_on_the_results": {"notes": ["Relaxing moves P atoms by up to 1.1 Å, so the values are of a face that has rearranged, and may no longer end as it was cut.", "The band edges in HSE06 rest on its gap for the crystal, of 1.49 eV. In our tests on eight semiconductors of Ru or Ir, HSE06's gaps were 0.3 eV wider than measured on average, and r²SCAN's were the nearer in six.", "Another cut of this face, which the learned potential puts about as low or lower, wasn't calculated to the end or failed a check.", "The remaining notes are on the crystal's structure and ground state.", "The crystal lies 17 meV per atom above another structure of this formula, a measured one (COD 1534314) in space group P-1.", "At its size, the gap in r²SCAN is typically 20 to 40% too narrow, by our tests, and can be under half the real one."]}, "run_times": {"this_property": ["The learned potential PET-OMat, first guess at the structure, which DFT may not use (10 atoms): 8 s on 4 vCPUs (AMD EPYC).", "The learned potential PET-OMat, screening and relaxations of candidate slabs, 3 runs (at most 128 atoms): from 45 s (1 face) to 4.5 min (13 faces) on 16 vCPUs, summing to 6.1 min.", "r²SCAN relaxation in a fixed cell, 10 runs (cell with vacuum): from 21 s (20 atoms, 25 k-points, 8 steps) to 77 s (60 atoms, 30 k-points, 7 steps) on 16 vCPUs, summing to 7.0 min.", "r²SCAN single point, 18 runs: from 7 s (20 atoms, 25 k-points, cell with vacuum) to 2.4 min (50 atoms, 96 k-points, cell with vacuum) on 16 vCPUs, summing to 12 min.", "r²SCAN single point, 4 runs: from 10 s (10 atoms, 180 k-points) to 38 s (40 atoms, 8 k-points, cell with vacuum) on 4 vCPUs (AMD EPYC), summing to 92 s.", "r²SCAN single point with band energies, 3 runs (cell with vacuum): from 54 s (50 atoms, 24 k-points, bands at 29 k-points) to 1.7 min (60 atoms, 63 k-points, bands at 20 k-points) on 16 vCPUs (AMD EPYC), summing to 3.6 min.", "r²SCAN single point with band energies, 2 runs (10 atoms, bands at 1 k-point): 7 s (96 k-points) and 8 s (120 k-points) on 4 vCPUs (AMD EPYC).", "HSE06 single point with band energies (10 atoms, 96 k-points, bands at 7 k-points): 23 s on 16 vCPUs (AMD EPYC).", "HSE06 single point, 4 runs (cell with vacuum): from 35 s (20 atoms, 25 k-points) to 1.8 min (40 atoms, 12 k-points) on 16 vCPUs (AMD EPYC), summing to 4.6 min.", "Together these used 9.1 vCPU-hours.", "These runs were for 5 cuts of its faces together."]}}